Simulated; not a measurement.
{"formula": "ScFeC", "space_group": "C2/m", "property": "electric field gradients and quadrupole couplings", "method": {"name": "r²SCAN", "program": "dft", "known_error": "In our tests on 74 crystals, none a known magnet or with a U, 83 quadrupole couplings lay typically 10% from the measured ones, but small ones can be far off, and in four salts with nearly degenerate d orbitals Fe's Mössbauer splittings were mostly 1.6 to 3 times too large."}, "notes": ["The gradients are for atoms at rest. Vzz is the tensor's principal value of largest size. A coupling is the size of eQVzz/h, for the isotope's tabulated quadrupole moment Q (Stone, IAEA, INDC(NDS)-0833, 2021).", "The gradients are those of the magnetic state, whose order, uneven filling of the orbitals or slight distortion can give a site a gradient or an asymmetry that the structure's symmetry forbids. Where it makes a site's atoms differ, the largest is given. An NQR line leaves out the hyperfine field of that order, which would split it.", "The remaining notes are on the crystal's structure and ground state.", "r²SCAN puts the magnetic metals Cr, Fe and Co too low in energy beside many of their compounds, so one that has been made can seem unstable, most of all where that element is among its competing phases.", "r²SCAN can give a metal moments that are too large, or that the real one lacks, and can choose the wrong order."], "caution": "Some of these results are doubtful; see the notes after them.", "values": {"sites": {"Sc": {"Vzz_1e21_V_per_m2": 2.33, "asymmetry": 0.24, "Vzz_axis": "towards a neighbouring C", "isotope": "45Sc", "quadrupole_coupling_size_MHz": 12.4, "highest_NQR_line_MHz": 2.64}, "Fe": {"Vzz_1e21_V_per_m2": -2.71, "asymmetry": 0.88}, "C": {"Vzz_1e21_V_per_m2": 0.92, "asymmetry": 0.1}}}, "structure": {"cell": {"a": 9.067, "b": 3.064, "c": 5.916, "beta": 121.61}, "sites": [["Sc", "4i", 0.0744, 0, 0.344], ["Fe", "4i", 0.3103, 0, 0.9167], ["C", "4i", 0.3168, 0, 0.2823]], "relaxed_in": "r²SCAN", "starting_structure": "a calculated one from the Alexandria database"}, "ground_state": {"method": "r²SCAN", "program": "dft", "energy_above_hull_meV_per_atom": 203, "magnetic_order": "antiferromagnetic"}, "notes_on_the_results": {"notes": ["At Fe and C, a coarser mesh of k-points may change the gradient by up to a quarter, or by 0.04 × 10²¹ V/m² where it is small.", "Where the asymmetry is near 1, Vzz's sign and axis say little."]}, "run_times": {"this_property": ["r²SCAN single point with electric field gradients, 2 runs (12 atoms, spin-polarised): 38 s (735 k-points) and 64 s (1,470 k-points) on 16 vCPUs (Intel Xeon)."]}}